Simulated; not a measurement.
{"formula": "RbPbAsCl6", "space_group": "P312", "property": "electric field gradients and quadrupole couplings", "method": {"name": "r²SCAN+rVV10", "program": "dft", "known_error": "In our tests on 74 crystals, 83 quadrupole couplings of various elements lay typically 10% from the measured ones, and within 25% four times in five, though small ones can be far off."}, "notes": ["The gradients are for atoms at rest. Vzz is the tensor's principal value of largest size. A coupling is the size of eQVzz/h, for the isotope's tabulated quadrupole moment Q (Stone, IAEA, INDC(NDS)-0833, 2021).", "Spin–orbit coupling is left out, which can move the gradients at and beside Pb. In our tests it moved some heavy elements' by next to nothing, and Bi's in Bi₂Se₃ by over half.", "We haven't compared a gradient at Pb with measurement, so the known error doesn't cover it.", "The remaining notes are on the crystal's structure and ground state.", "Without spin–orbit coupling, the gap in r²SCAN+rVV10 of a halide of Tl or Pb is typically about 10% too narrow.", "With spin–orbit coupling a gap in r²SCAN+rVV10 is usually too narrow, so it needn't be nearer the real one than the gap without."], "structure": {"cell": {"a": 7.077, "c": 6.743}, "sites": [["Rb", "1a", 0, 0, 0], ["Pb", "1d", "1/3", "2/3", 0.5], ["As", "1f", "2/3", "1/3", 0.5], ["Cl", "6l", 0.3894, 0.0402, 0.721]], "relaxed_in": "r²SCAN+rVV10", "starting_structure": "a calculated one from the Alexandria database"}, "values": {"sites": {"Rb": {"Vzz_1e21_V_per_m2": -0.74, "asymmetry": 0.0, "isotope": "87Rb", "quadrupole_coupling_size_MHz": 2.4, "highest_NQR_line_MHz": 1.2}, "Pb": {"Vzz_1e21_V_per_m2": 7.25, "asymmetry": 0.0}, "As": {"Vzz_1e21_V_per_m2": 0.25, "asymmetry": 0.0, "isotope": "75As", "quadrupole_coupling_size_MHz": 1.91, "highest_NQR_line_MHz": 0.954}, "Cl": {"Vzz_1e21_V_per_m2": 11.7, "asymmetry": 0.61, "Vzz_axis": "towards a neighbouring As", "isotope": "35Cl", "quadrupole_coupling_size_MHz": 23.1, "highest_NQR_line_MHz": 12.2}}}, "ground_state": {"method": "r²SCAN+rVV10", "program": "dft", "energy_above_hull_meV_per_atom": 103, "magnetic_order": "none"}, "notes_on_the_results": {"notes": ["By Löwdin's projections, Cl's p orbital along the axis of Vzz holds 1.67 electrons, and the two across it 1.89 each on average. These counts move charge from anions to cations, so they compare only between sites with like neighbours, and to about 0.03 electron. In our tests such counts followed large changes of a gradient, but not always those of about 10%."]}, "run_times": {"this_property": ["r²SCAN+rVV10 single point with electric field gradients (9 atoms, 150 k-points): 37 s on 4 vCPUs (Intel Xeon).", "r²SCAN+rVV10 single point (9 atoms, 150 k-points): 40 s on 4 vCPUs (Intel Xeon).", "Together these used 5.1 vCPU-minutes."]}}